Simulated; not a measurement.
{"formula": "BaFeB", "space_group": "P4/nmm", "property": "magnetic moments under pressure", "method": {"name": "r²SCAN+rVV10, from cells of slightly less and more volume with the shape and atoms relaxed, at 0 K", "program": "dft", "known_error": "In our tests of r²SCAN on three strongly magnetic metals, the net moment's fall with pressure was within 12% of the measured one in two of them, but three times too small in YFe₂, and in 29 crystals whose d ln m/d ln V was 1 or more, another meta-GGA found no magnetic order in half, and typically differed by a factor of two in the rest."}, "notes": ["Its molecules, chains or layers are only weakly bound to one another, so the modulus, and any slope per GPa, is rough.", "The remaining notes are on the crystal's structure and ground state.", "r²SCAN puts the magnetic metals Cr, Fe and Co too low in energy beside many of their compounds, so one that has been made can seem unstable, most of all where that element is among its competing phases.", "r²SCAN+rVV10 can give a metal moments that are too large, or that the real one lacks, and can choose the wrong order."], "structure": {"origin_choice": 2, "cell": {"a": 3.719, "c": 9.584}, "sites": [["Ba", "2c", 0.25, 0.25, 0.2844], ["Fe", "2a", 0.75, 0.25, 0], ["B", "2c", 0.25, 0.25, 0.9256]], "relaxed_in": "r²SCAN+rVV10", "starting_structure": "a guess, made by putting other elements into a known structure and scaling its cell"}, "values": {"log_moment_slope_with_log_volume": -0.34, "hydrostatic_bulk_modulus_GPa": 37.1}, "ground_state": {"method": "r²SCAN+rVV10", "program": "dft", "energy_above_hull_meV_per_atom": 193, "magnetic_order": "antiferromagnetic"}, "notes_on_the_results": {"notes": ["With 2% less and more volume (steps of 0.02 in ln V), and the shape and atoms relaxed, in the same magnetic order, the pressure changes by +0.77 and −0.72 GPa, which is a bulk modulus of 37.1 GPa. Each 1% of volume changes a by 0.26% and c by 0.48%.", "The integral of the spin density's size, which is 0.68 μB per atom, changes by +0.71% when squeezed and by −0.64% when stretched, so d ln m/d ln V is −0.34."]}, "run_times": {"this_property": ["r²SCAN+rVV10 relaxation in a fixed cell, 7 runs (12 atoms, 507 k-points, spin-polarised): from 13 s to 43 s (both of those: 3 steps) on 16 vCPUs, summing to 3.0 min."]}}